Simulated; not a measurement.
{"formula": "RbIn4Br5", "space_group": "I4/m", "property": "refractive index and optical absorption", "method": {"name": "r²SCAN+rVV10 by independent particles, moved to HSE06's gap, without excitons, local fields, phonons or spin–orbit coupling", "program": "dft", "known_error": "In our tests on 54 crystals with direct gaps over 1.2 eV, it missed the refractive index measured below the gap by 3% on average, while Abbe numbers were about a quarter too high, and absorption near the edge was often only half the measured."}, "notes": ["The onsets share the error of HSE06's gap. In our tests on 31 oxides and halides of Zn, Cd, Ga, In, Ge, Sn or Sb, HSE06's gap was nearly always narrower than the measured one, by 0.55 eV on average.", "Coordinates of k are in the reciprocal axes of the conventional cell.", "The remaining notes are on the crystal's structure and ground state.", "The gap of a halide in r²SCAN+rVV10 is typically 25 to 35% too narrow, by our tests."], "structure": {"cell": {"a": 10.455, "c": 6.608}, "sites": [["Rb", "2a", 0, 0, 0], ["In", "8h", 0.2005, 0.3979, 0], ["Br", "2b", 0, 0, 0.5], ["Br", "8h", 0.0965, 0.6901, 0]], "relaxed_in": "r²SCAN+rVV10", "starting_structure": "a calculated one from the Alexandria database"}, "values": {"refractive_index_at_long_wavelengths": 2.26, "electronic_permittivity": 5.11, "refractive_index_at_589_nm": 2.53, "refractive_index_at_589_nm_by_polarisation": {"across c": 2.49, "along c": 2.61}, "birefringence_at_long_wavelengths": 0.04, "birefringence_at_589_nm": 0.119, "abbe_number": null, "onset_of_direct_absorption_at_1_per_μm_eV": 2.26, "onset_above_band_gap_eV": 0.01, "onset_of_direct_absorption_at_10_per_μm_eV": 3.02, "direct_absorption_at_589_nm_per_μm": 0, "efficiency_of_an_ideal_solar_cell_0.5_μm_thick_by_direct_absorption_percent": 17.0}, "ground_state": {"method": "r²SCAN+rVV10", "program": "dft", "energy_above_hull_meV_per_atom": 70, "magnetic_order": "none"}, "notes_on_the_results": {"notes": ["Every transition is moved up by 0.42 eV, which makes the least direct gap 2.26 eV, as in HSE06. That is also its band gap.", "The transition across r²SCAN+rVV10's least direct gap, at the zone-boundary point k = (0.5, 0, 0.5), is allowed: its Kane energy 2|p|²/m is 1.44 eV, as a mean over polarisations (1.0 across c and 2.3 along c).", "The polarisations' onsets lie close together: their spread, from where one reaches 1 per μm to where all do, is 0.02 eV.", "Up to 9 eV, the mean ε₂, smoothed by 0.1 eV, has peaks of 4.8 at 3.7 eV, 7.8 at 5.5 eV and 4.3 at 7.8 eV.", "The mean index rises by 0.2317 from 656 to 486 nm, for an Abbe number of 6.6, which doesn't count, since the crystal absorbs at or near those wavelengths.", "Sunlight (AM1.5G) offers 9.7 mA/cm² above the band gap of 2.26 eV, of which a film 500 nm thick on a mirror, with no reflection at its front, absorbs 9.4. With only the radiative loss of a perfect absorber with that gap, a film's efficiency would be 17.0%."]}, "run_times": {"this_property": ["HSE06 single point with band energies (10 atoms, 45 k-points, bands at 2 k-points): 11 s on 16 vCPUs (AMD EPYC).", "r²SCAN+rVV10 single point with independent-particle optics (10 atoms, 45 k-points, 110 bands, k·p interpolation between the k-points): 42 s on 4 vCPUs (Intel Xeon).", "r²SCAN+rVV10 single point with independent-particle optics (10 atoms, 45 k-points, 1 k-point for the optics, 21 empty bands): 35 s on 4 vCPUs (Intel Xeon).", "Together these used 8.1 vCPU-minutes."]}}